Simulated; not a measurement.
{"formula": "Sc4BiPSe2", "space_group": "P2/m", "property": "Bader charges", "method": {"name": "r²SCAN, with Bader's analysis of the density", "program": "our DFT code", "known_error": "In our tests on over 100 crystals, our DFT code's and VASP's mean charges of an element differed by 0.01 e in the median, and by about 0.3 e at most, in perchlorates, where our DFT code's match a calculation with all the electrons."}, "notes": ["Sites are numbered by element in the order of the structure's list, and are given only where an element's atoms differ by 0.05 e or more.", "A Bader charge is not an oxidation state: in a salt it's usually smaller, and in an alloy it also counts how the atoms share the space.", "Our own script averages the atoms' charges, and gives any maximum of the density on a bond between two like atoms of a non-metal or metalloid to those atoms.", "Electrons between the atoms, as in an electride, count as an atom's unless the density has a maximum there.", "The values leave out spin–orbit coupling."], "values": {"mean_charges_e": {"Sc": 1.62, "Bi": -1.51, "P": -1.98, "Se": -1.49}, "charges_of_unlike_sites_e": {"Se1": -1.42, "Se2": -1.55}, "mean_basin_volumes_Å3": {"Sc": 11.6, "Bi": 36.1, "P": 29.5, "Se": 30.7}}, "structure": {"cell": {"a": 6.797, "b": 3.91, "c": 6.909, "beta": 109.17}, "sites": [["Sc", "2m", 0.2363, 0, 0.7238], ["Sc", "2n", 0.2524, 0.5, 0.2773], ["Bi", "1a", 0, 0, 0], ["P", "1f", 0, 0.5, 0.5], ["Se", "1e", 0.5, 0.5, 0], ["Se", "1g", 0.5, 0, 0.5]], "relaxed_in": "r²SCAN", "starting_structure": "a calculated one from the Alexandria database"}, "ground_state": {"method": "r²SCAN", "program": "our DFT code", "energy_above_hull_meV_per_atom": 83, "magnetic_order": "none"}, "run_times": {"this_property": ["Our DFT code, r²SCAN single point with Bader charges (8 atoms, 490 k-points): 14 s on 16 vCPUs (AMD EPYC)."]}}